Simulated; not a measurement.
{"material": "amorphous SiO₂/largely crystalline HfO₂ with an oxide layer of Pr, at 3.6×10¹⁴ cations/cm²", "family": "thinner and thicker dipole layers between amorphous silica and largely crystalline hafnia", "design": {"dopant": "Pr", "codopant": null, "share": 50, "cations": 4}, "added_cations_1e14_per_cm2": {"Pr": 3.63}, "method": "Learned potentials made this structure. NEP89 quenched the two films, and PET-MAD relaxed them, and then, with every mass set to 25 u, melted the middle of the stack at 5000 K, held it at 3200 K for 4.5 ps, cooled it to 1400 K in 9 ps and then to 100 K, and relaxed it. r²SCAN in our DFT code at 500 eV (PAW, Γ point, dipole correction) then relaxed it for up to 12 steps, towards 0.12 eV/Å. Atoms tagged 0 stayed where the potentials put them, and those tagged 2 moved as one body. The undoped stacks' and crystalline oxides' values were calculated beforehand in our DFT code, with the same PAW files. A threshold shift is the vacuum step of a blank, which is the same stack with a layer of HfO₂, less this stack's. The learned potential is poor for open 4f shells, so it melted La in place of Pr, and only the DFT relaxation tells the two apart. There Pr is trivalent, with its 4f electrons held in the core, so their levels are left out of the gap. The blank's layer has as many cations as this one. What HSE06 adds to the blank is taken from a blank with eight. No cell was tested for whether bonds still join the silica to the hafnia.", "check_against_measurements": "At this dose the method failed its check. With La, Al and Y, mean shifts from the blank were 0.165 V off, where predicting no shift gives 0.166, though the three came out in the measured order. From the stack with no layer, which wasn't the check's zero, they were 0.05 V off. The measured values were interpolated or scaled from other doses, and the other elements and quantities are unchecked at this one. No measured shift was compared for Pr.", "limits": "There is no silicon channel, gate metal or fixed charge, and the layer was put at the interface by hand. The potentials have no explicit long-range electrostatics. PET-MAD's energies favour large dipoles more than r²SCAN's do, so it probably exaggerates differences between layers. The slab's free faces can set its gap. The melt's height is fixed by an assumed volume for each oxide, which the added thickness mostly repeats.", "note": "This is one small glass. Its step scatters from glass to glass by 0.6 to 1.2 V, depending on the layer, so only the mean of many is a prediction. A state's shares are as our DFT code divides it among the atoms, and another division would give other shares.", "caution": "Some of these results are doubtful; see the notes after them.", "zero_of_the_shifts": "The blank only adds HfO₂ to HfO₂, which should shift nothing, yet its vacuum step lies 0.21 ± 0.05 V from that of the stack with no layer, for an unknown cause. So the zero of these shifts is unsure by about that much, and those from the blank were mostly more negative than the measured ones.", "threshold_shift_of_all_cells_V": {"mean": -0.309, "standard_error": 0.072, "cells": 127, "mean_from_the_stack_with_no_layer": -0.095}, "r2SCAN": {"vacuum_step_hafnia_less_silica_eV": -0.691, "slab_gap_eV": 4.558, "highest_filled_state_shares": {"O": 0.96, "Si": 0.0, "Hf": 0.04, "Pr": 0.0}, "lowest_empty_state_shares": {"O": 0.46, "Si": 0.01, "Hf": 0.45, "Pr": 0.08}, "threshold_shift_V": -0.701, "largest_force_left_eV_per_angstrom": 0.106, "dopants": {"Pr": {"effective_coordination_number": 5.62, "oxygen_bond_angstrom": 2.416, "share_of_its_oxygens_on_Si": 0.63, "share_of_its_oxygens_on_Hf": 0.53}}, "Si_O_Si_bridges": 43, "oxygens_on_one_Si": 10, "O_O_bonds": 0}, "structure_from_the_learned_potentials": {"cell_angstrom": [10.5, 10.5, 28.0], "elements": "O O O O O O O O O O Si O O Si O Si O Si Si Si O O Si O Si Si O O O O O O O O O Si Si Si Si O O O O Si Si Si Si O O O O O O Si O Si Si Si O Si Si O O O Si O O O O O O O O O Hf O O Hf O O O O Hf Hf O Hf Hf O O O O O O O Hf Hf Hf O O O Hf O O O O Hf O O O O O Hf Hf O O O O Hf O O O Hf Hf O O Hf Hf O O O Hf O Hf O O Hf Hf O Hf O Hf O O O Pr Pr Pr Pr O O O O O O", "tags": "1111110101100110011011001100011111101000000011001010110101000101010000002122121222221111211211111221122111122212122222112121221122222111112122111111111111", "positions_angstrom": [[1.186, 3.929, 12.732], [2.488, 6.801, 12.294], [9.491, 10.228, 10.857], [1.373, 0.416, 9.894], [9.895, 4.894, 11.077], [9.218, 3.329, 13.201], [4.453, 9.65, 6.783], [0.831, 0.146, 12.838], [8.537, 1.467, 6.334], [8.537, 7.027, 10.915], [3.846, 5.964, 12.158], [7.376, 3.233, 5.021], [0.946, 4.693, 7.023], [2.679, 3.182, 12.66], [5.848, 0.15, 10.646], [6.876, 3.673, 8.945], [5.668, 2.308, 6.546], [5.776, 9.293, 11.52], [1.432, 2.002, 10.257], [7.638, 4.477, 6.062], [7.525, 4.727, 9.987], [6.97, 2.124, 9.431], [7.037, 1.801, 5.806], [3.736, 7.984, 8.842], [8.579, 2.11, 14.201], [10.395, 10.292, 9.534], [4.227, 7.091, 6.435], [0.634, 2.072, 6.614], [2.06, 8.692, 6.916], [5.753, 8.106, 10.444], [4.985, 6.438, 13.214], [4.298, 5.981, 10.58], [6.701, 5.799, 15.435], [0.027, 2.374, 11.012], [4.646, 2.44, 17.1], [10.15, 5.696, 7.047], [8.226, 6.393, 15.187], [1.544, 3.213, 7.352], [5.978, 0.838, 9.193], [6.539, 0.26, 5.429], [0.088, 8.867, 8.749], [5.784, 6.479, 8.412], [7.687, 3.846, 7.56], [4.573, 2.698, 7.672], [8.381, 7.819, 12.343], [4.866, 7.092, 9.588], [0.469, 8.68, 7.167], [9.09, 5.178, 5.922], [7.127, 8.889, 12.383], [5.279, 3.87, 8.587], [4.603, 9.33, 12.631], [10.352, 9.984, 6.391], [2.638, 2.264, 11.316], [9.816, 10.33, 12.477], [9.738, 0.863, 8.521], [10.244, 3.624, 11.992], [5.798, 6.813, 6.804], [8.877, 5.646, 10.067], [4.536, 1.378, 8.628], [9.944, 0.983, 6.921], [3.575, 8.362, 7.253], [9.676, 8.692, 12.808], [6.461, 5.6, 5.975], [9.721, 2.0, 15.408], [6.073, 9.755, 6.646], [2.95, 2.62, 14.133], [9.519, 5.755, 8.54], [6.605, 8.215, 6.494], [3.15, 3.108, 7.011], [6.627, 10.364, 8.062], [1.504, 2.949, 8.94], [10.481, 7.232, 6.65], [4.674, 1.367, 21.161], [9.656, 5.677, 15.435], [1.172, 8.088, 22.551], [1.169, 9.342, 20.968], [7.076, 2.469, 14.633], [6.42, 5.504, 21.451], [6.32, 2.708, 19.135], [1.174, 6.616, 21.163], [6.42, 4.129, 22.921], [8.168, 9.344, 20.968], [9.921, 5.505, 21.451], [4.673, 2.836, 22.553], [0.986, 7.792, 16.995], [1.273, 3.948, 18.864], [9.868, 1.36, 17.421], [10.029, 5.267, 19.319], [8.171, 6.619, 21.161], [8.202, 5.262, 17.594], [4.926, 5.036, 17.231], [1.174, 4.091, 20.971], [6.552, 7.999, 18.826], [6.418, 0.026, 19.296], [2.838, 6.921, 16.651], [1.135, 9.093, 18.692], [2.934, 1.232, 17.696], [2.923, 1.689, 22.978], [2.921, 4.13, 22.929], [3.145, 8.183, 15.098], [8.178, 3.798, 18.916], [9.916, 1.69, 22.978], [2.923, 6.94, 22.979], [6.353, 5.252, 19.343], [10.001, 2.748, 18.906], [6.444, 6.343, 17.576], [4.67, 10.44, 17.313], [6.421, 9.38, 22.926], [8.172, 1.372, 21.152], [4.671, 6.619, 21.159], [2.928, 10.443, 19.284], [9.919, 0.254, 21.452], [4.612, 3.903, 18.862], [6.42, 6.938, 22.978], [9.921, 6.94, 22.977], [4.677, 9.343, 20.966], [4.668, 4.092, 20.97], [2.921, 0.254, 21.451], [2.924, 8.0, 18.598], [1.123, 5.255, 17.298], [1.17, 1.367, 21.168], [4.675, 9.018, 18.738], [4.673, 8.088, 22.551], [9.894, 0.029, 19.243], [2.922, 9.381, 22.92], [8.171, 2.838, 22.547], [6.393, 1.304, 17.689], [8.049, 2.452, 17.394], [8.171, 4.096, 20.965], [6.426, 1.687, 22.976], [8.17, 8.089, 22.552], [9.92, 4.132, 22.922], [6.424, 0.252, 21.45], [2.952, 5.151, 19.324], [1.357, 2.578, 17.134], [9.961, 6.426, 17.525], [8.189, 9.266, 18.852], [8.108, 10.482, 17.262], [1.171, 2.84, 22.555], [8.18, 7.513, 16.422], [2.922, 5.502, 21.456], [9.916, 9.381, 22.923], [9.777, 7.995, 18.836], [2.965, 5.333, 15.413], [5.464, 8.093, 14.608], [4.997, 4.001, 15.028], [2.248, 8.879, 13.098], [0.998, 3.975, 15.252], [2.952, 2.625, 19.11], [8.731, 0.751, 13.257], [1.175, 0.078, 17.33], [4.878, 7.643, 16.966], [3.794, 4.343, 12.48], [8.079, 6.874, 13.629]]}, "structure_after_r2SCAN": {"cell_angstrom": [10.5, 10.5, 28.0], "elements": "O O O O O O O O O O Si O O Si O Si O Si Si Si O O Si O Si Si O O O O O O O O O Si Si Si Si O O O O Si Si Si Si O O O O O O Si O Si Si Si O Si Si O O O Si O O O O O O O O O Hf O O Hf O O O O Hf Hf O Hf Hf O O O O O O O Hf Hf Hf O O O Hf O O O O Hf O O O O O Hf Hf O O O O Hf O O O Hf Hf O O Hf Hf O O O Hf O Hf O O Hf Hf O Hf O Hf O O O Pr Pr Pr Pr O O O O O O", "tags": "1111110101100110011011001100011111101000000011001010110101000101010000002122121222221111211211111221122111122212122222112121221122222111112122111111111111", "positions_angstrom": [[1.318, 3.847, 12.598], [2.574, 6.659, 12.281], [9.563, 10.186, 10.842], [1.43, 0.374, 9.781], [9.936, 4.829, 11.034], [9.331, 3.238, 13.134], [4.453, 9.65, 6.783], [0.969, 0.029, 12.786], [8.537, 1.467, 6.334], [8.605, 7.015, 10.829], [3.941, 5.85, 12.102], [7.376, 3.233, 5.021], [0.946, 4.693, 7.023], [2.805, 3.075, 12.525], [5.876, 0.135, 10.646], [6.876, 3.673, 8.945], [5.668, 2.308, 6.546], [5.837, 9.266, 11.504], [1.497, 1.936, 10.196], [7.638, 4.477, 6.062], [7.54, 4.708, 9.992], [6.968, 2.123, 9.425], [7.037, 1.801, 5.806], [3.736, 7.984, 8.842], [8.731, 1.989, 14.112], [10.425, 10.287, 9.508], [4.227, 7.091, 6.435], [0.634, 2.072, 6.614], [2.06, 8.692, 6.916], [5.754, 8.082, 10.437], [5.14, 6.293, 13.084], [4.314, 5.917, 10.507], [6.906, 5.549, 15.221], [0.104, 2.28, 10.977], [4.875, 2.186, 16.797], [10.15, 5.696, 7.047], [8.408, 6.184, 14.991], [1.544, 3.213, 7.352], [5.978, 0.838, 9.193], [6.539, 0.26, 5.429], [0.088, 8.867, 8.749], [5.784, 6.479, 8.412], [7.687, 3.846, 7.56], [4.573, 2.698, 7.672], [8.469, 7.778, 12.26], [4.863, 7.079, 9.578], [0.469, 8.68, 7.167], [9.09, 5.178, 5.922], [7.206, 8.837, 12.328], [5.279, 3.87, 8.587], [4.689, 9.276, 12.639], [10.352, 9.984, 6.391], [2.755, 2.169, 11.185], [9.956, 10.231, 12.441], [9.738, 0.863, 8.521], [10.339, 3.556, 11.92], [5.798, 6.813, 6.804], [8.906, 5.604, 10.053], [4.536, 1.378, 8.628], [9.944, 0.983, 6.921], [3.575, 8.362, 7.253], [9.776, 8.602, 12.752], [6.461, 5.6, 5.975], [9.944, 1.855, 15.227], [6.073, 9.755, 6.646], [3.068, 2.454, 13.971], [9.519, 5.755, 8.54], [6.605, 8.215, 6.494], [3.15, 3.108, 7.011], [6.627, 10.364, 8.062], [1.504, 2.949, 8.94], [10.481, 7.232, 6.65], [4.924, 1.066, 20.869], [9.862, 5.501, 15.172], [1.422, 7.787, 22.259], [1.419, 9.04, 20.676], [7.231, 2.295, 14.582], [6.671, 5.202, 21.158], [6.547, 2.416, 18.833], [1.424, 6.315, 20.871], [6.67, 3.827, 22.629], [8.418, 9.042, 20.676], [10.171, 5.204, 21.158], [4.924, 2.535, 22.26], [1.229, 7.5, 16.771], [1.522, 3.646, 18.592], [10.139, 1.077, 17.194], [10.26, 4.974, 19.042], [8.421, 6.318, 20.868], [8.444, 4.968, 17.312], [5.113, 4.802, 16.984], [1.425, 3.789, 20.679], [6.796, 7.711, 18.593], [6.666, -0.258, 18.988], [3.08, 6.612, 16.47], [1.387, 8.813, 18.42], [3.184, 0.952, 17.398], [3.173, 1.387, 22.686], [3.171, 3.828, 22.637], [3.356, 7.974, 15.004], [8.42, 3.509, 18.64], [10.167, 1.389, 22.686], [3.174, 6.639, 22.686], [6.605, 4.939, 19.063], [10.262, 2.462, 18.664], [6.676, 6.063, 17.351], [4.93, 10.158, 16.999], [6.671, 9.079, 22.634], [8.422, 1.07, 20.86], [4.922, 6.317, 20.867], [3.188, 10.165, 18.982], [10.169, -0.047, 21.159], [4.847, 3.604, 18.578], [6.67, 6.636, 22.685], [10.172, 6.638, 22.684], [4.928, 9.042, 20.674], [4.919, 3.79, 20.678], [3.171, -0.047, 21.158], [3.17, 7.723, 18.377], [1.335, 4.976, 17.052], [1.421, 1.065, 20.876], [4.926, 8.751, 18.462], [4.923, 7.786, 22.258], [10.139, -0.257, 18.95], [3.172, 9.08, 22.627], [8.422, 2.537, 22.255], [6.642, 1.035, 17.378], [8.324, 2.15, 17.176], [8.422, 3.794, 20.673], [6.676, 1.386, 22.683], [8.421, 7.787, 22.26], [10.17, 3.83, 22.63], [6.674, -0.05, 21.158], [3.193, 4.866, 19.027], [1.598, 2.293, 16.881], [10.19, 6.156, 17.296], [8.422, 8.974, 18.548], [8.366, 10.205, 16.963], [1.422, 2.538, 22.263], [8.356, 7.28, 16.248], [3.172, 5.2, 21.163], [10.167, 9.08, 22.631], [10.018, 7.717, 18.586], [3.157, 5.094, 15.18], [5.665, 7.924, 14.484], [5.155, 3.785, 14.823], [2.399, 8.735, 13.104], [1.164, 3.735, 15.066], [3.204, 2.328, 18.83], [8.84, 0.628, 13.193], [1.436, -0.216, 17.032], [5.123, 7.374, 16.759], [3.936, 4.215, 12.362], [8.174, 6.772, 13.486]]}, "notes_on_the_results": {"known_limit": "Where our DFT code holds a lanthanide's 4f shell in the core, it uses pslibrary's PAW files with an added f projector. That projector was set by agreement with VASP, so a repeat in VASP isn't wholly independent. "}, "run_times": ["melt and quench of 2 cells with the learned potential PET-MAD, 64 runs (154 atoms): 2,975 to 7,373 s each on 4 vCPUs (AMD EPYC, Intel Xeon).", "r²SCAN relaxation in our DFT code, 128 runs (154 atoms): 126 to 710 s each on 16 vCPUs (AMD EPYC, Intel Xeon).", "HSE06 single point in our DFT code, 4 runs (154 atoms): 412 to 942 s each on 16 vCPUs (AMD EPYC, Intel Xeon)."]}